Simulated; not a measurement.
{"formula": "Cs2Ag2USe4", "space_group": "C2/m", "property": "refractive index and optical absorption", "method": {"name": "r²SCAN+rVV10 by independent particles, moved to HSE06's gap, without excitons, local fields, phonons or spin–orbit coupling", "program": "dft", "known_error": "We have no test on magnets, and in our tests on 54 other crystals with direct gaps over 1.2 eV, it missed the refractive index measured below the gap by 3% on average."}, "notes": ["Spin–orbit coupling, which is left out, splits a partly filled f shell, and may change the gap and this spectrum markedly.", "The onsets share the error of HSE06's gap. We have no test on such magnets, and in our tests on four magnetic dioxides of actinides HSE06 missed the measured gap by 0.3 eV on average.", "The remaining notes are on the crystal's structure and ground state.", "A partly filled 5f shell has several states in r²SCAN, and a calculation can end in one that is up to 0.1 eV per atom above the lowest, with another gap and another ranking of the magnetic orders.", "The ground state's moments on uranium are the spins alone, without the orbital moments that spin–orbit coupling brings. The real moments on uranium, and their order, may be quite different, or they may vanish.", "r²SCAN puts the filled 5f levels of uranium too high and the empty ones too low, so the real gap may be much wider than r²SCAN's.", "r²SCAN+rVV10 can choose the wrong magnetic order, or give one to a crystal that really has none."], "caution": "Some of these results are doubtful; see the notes after them.", "structure": {"cell": {"a": 15.557, "b": 4.296, "c": 8.415, "beta": 108.69}, "sites": [["Cs", "4i", 0.1355, 0, 0.5682], ["Ag", "4i", 0.3185, 0, 0.0188], ["U", "2a", 0, 0, 0], ["Se", "4i", 0.1889, 0, 0.1788], ["Se", "4i", 0.4873, 0, 0.2239]], "relaxed_in": "r²SCAN+rVV10", "starting_structure": "a calculated one from the Alexandria database"}, "values": {"refractive_index_at_long_wavelengths": 2.36, "electronic_permittivity": 5.56, "refractive_index_at_589_nm": 2.55, "refractive_index_at_589_nm_by_polarisation": {"nearly perpendicular to the ab plane": 2.37, "along b": 2.63, "at 9° from a": 2.64}, "birefringence_at_long_wavelengths": 0.182, "birefringence_at_589_nm": 0.279, "abbe_number": null, "onset_of_direct_absorption_at_1_per_μm_eV": 2.46, "onset_above_band_gap_eV": 0.48, "onset_of_direct_absorption_at_10_per_μm_eV": 2.76, "direct_absorption_at_589_nm_per_μm": 0.097, "efficiency_of_an_ideal_solar_cell_0.5_μm_thick_by_direct_absorption_percent": 11.1}, "ground_state": {"method": "r²SCAN+rVV10", "program": "dft", "energy_above_hull_meV_per_atom": 0, "magnetic_order": "antiferromagnetic"}, "notes_on_the_results": {"notes": ["Every transition is moved up by 1.31 eV, which makes the least direct gap 2.10 eV, as in HSE06. The band gap in HSE06 is 1.98 eV, and without phonons nothing is absorbed between the two.", "The transition across r²SCAN+rVV10's least direct gap is forbidden or nearly so: its Kane energy 2|p|²/m is under 0.01 eV. The first transition at that point whose mean Kane energy is 1 eV or more lies 2.21 eV higher.", "Direct absorption that is under 1 per μm, but can still matter in a thick piece, begins at the least direct gap of 2.10 eV.", "Some polarisation reaches 1 per μm at 2.45 eV, and each has done so by 2.69 eV. But they don't all reach it at once until 3.06 eV.", "Up to 9 eV, the mean ε₂, smoothed by 0.1 eV, has peaks of 2.3 at 3.2 eV, 6.2 at 6.0 eV and 6.2 at 7.3 eV.", "Light of 589 nm lies above the direct gap, so the index there is the real part of a complex one, which we haven't tested and which can change fast with the wavelength. The mean index rises by 0.1699 from 656 to 486 nm, for an Abbe number of 9.1, which doesn't count, since the crystal absorbs at or near those wavelengths.", "Sunlight (AM1.5G) offers 15.0 mA/cm² above the band gap of 1.98 eV, of which a film 500 nm thick on a mirror, with no reflection at its front, absorbs 7.2 by direct transitions. With only the radiative loss of a perfect absorber with that gap, a film's efficiency would be 11.1%. That is as uncertain as the absorption near the edge.", "The shift exceeds the gap that it corrects, so the strength of the absorption near the edge is uncertain. Where that absorption is strong, the index is uncertain too, even at long wavelengths. In a magnet one shift for all transitions is crude, and those within an ion's own shell, which colour many such crystals, are missing. With uranium, spin–orbit coupling could lower the edge by anything from almost nothing to about 1.2 eV, and no value from this spectrum is corrected for that. If p, d or f levels of uranium form a band edge, spin–orbit coupling mixes them, which can brighten a weak or forbidden transition, though not one that parity forbids, and can shrink the spread between polarisations. r²SCAN+rVV10 misplaces the f levels of uranium, so the transitions from or to them are unreliable."]}, "run_times": {"this_property": ["HSE06 single point with band energies, with its SCF unconverged (18 atoms, 24 k-points, bands at 5 k-points, spin-polarised): 3.2 min on 32 vCPUs (Intel Xeon).", "HSE06 single point with band energies, 2 runs (18 atoms, 24 k-points, bands at 5 k-points, spin-polarised): 15 to 78 min each on 32 vCPUs (Intel Xeon).", "PBEsol+U single point, 2 runs (18 atoms, 5 k-points, spin-polarised): 20 s to 6.4 min each on 4 vCPUs (Intel Xeon).", "PBEsol+U search for the lowest filling of the orbitals (18 atoms, 5 k-points, spin-polarised, light settings): 9.4 min on 4 vCPUs (Intel Xeon).", "r²SCAN+rVV10 single point with independent-particle optics, 2 runs (18 atoms, 225 k-points, spin-polarised): 8.5 min (1 k-point for the optics, 53 empty bands) and 67 min (118 empty bands, k·p interpolation between the k-points) on 32 vCPUs (Intel Xeon).", "Together these used 92 vCPU-hours."]}}